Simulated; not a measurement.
{"formula": "EuTiO3", "space_group": "Pm-3m", "property": "cell", "units": {"volume": "Å³ per atom", "a": "Å"}, "notes": ["The measured volume is a single paper's, mostly at room temperature, and other papers' can differ from it by 1 or 2%.", "A calculated cell leaves out zero-point and thermal expansion, unless its method names them.", "The starting structure is a measured one from the Crystallography Open Database, with 5 atoms in the primitive cell.", "Each ground state has the lowest of a few collinear magnetic orders, which needn't be the real crystal's.", "A method without structure_from relaxed the crystal itself. Its time sums all of its runs on this crystal, with any search of magnetic orders. A method with structure_from starts from that ground state, whose runs its time leaves out, and so does one with relaxed_again_from, which then relaxes the crystal by its own method. Runs on elements and free atoms, which many crystals share, are mostly left out too. Machines differ, so like runs' times can differ severalfold. K-points are counted before symmetry."], "notes_on_several_methods": [{"methods": ["LDA", "AM05", "BLYP", "PBE", "PBEsol", "revPBE", "RPBE", "BEEF-vdW", "optB86b-vdW", "optB88-vdW", "PBE+D3", "rev-vdW-DF2", "revPBE+D3", "rVV10", "vdW-DF-cx", "vdW-DF2", "vdW-DF3-opt2", "LAK", "r²SCAN", "r²SCAN+D3", "r²SCAN+D4", "r²SCAN+rVV10"], "note": "The ground state's runs didn't search the filling of the open d or f shell, so a state of lower energy, perhaps with a gap, may have been missed."}, {"methods": ["r²SCAN", "r²SCAN+D3", "r²SCAN+D4", "r²SCAN+rVV10"], "note": "r²SCAN can make the volume of a compound of divalent Eu 5% too small. It also binds trivalent Eu too weakly, by about 0.6 eV for each Eu atom beyond its usual error, in our test against measurement."}], "calculated": {"the local density approximation": [{"method": "LDA", "program": "our DFT code", "values": {"volume": 11.32, "a": 3.839}, "magnetic_order": "antiferromagnetic", "vCPU_hours": 0.2, "longest_run": "Our DFT code, LDA single point with band energies (10 atoms, 9×9×9 k-mesh, bands at 72 k-points, spin-polarised): 20 s on 4 vCPUs (Intel Xeon)"}], "GGAs": [{"method": "AM05", "program": "VASP 6.6.1", "values": {"volume": 11.69, "a": 3.881}, "magnetic_order": "antiferromagnetic, undecided"}, {"method": "BLYP", "program": "our DFT code", "values": {"volume": 12.47, "a": 3.966}, "magnetic_order": "antiferromagnetic", "vCPU_hours": 0.24, "longest_run": "Our DFT code, BLYP single point with band energies (10 atoms, 9×9×9 k-mesh, bands at 72 k-points, spin-polarised): 22 s on 4 vCPUs (Intel Xeon)"}, {"method": "PBE", "program": "VASP 6.6.1", "values": {"volume": 12.1, "a": 3.926}, "magnetic_order": "antiferromagnetic, undecided"}, {"method": "PBE", "program": "our DFT code", "values": {"volume": 12.1, "a": 3.926}, "magnetic_order": "antiferromagnetic", "vCPU_hours": 0.23, "longest_run": "Our DFT code, PBE single point with band energies (10 atoms, 9×9×9 k-mesh, bands at 72 k-points, spin-polarised): 16 s on 4 vCPUs (Intel Xeon)"}, {"method": "PBEsol", "program": "our DFT code", "notes": ["PBEsol puts Eu's filled 4f levels too high, which narrows the gap of a compound of divalent Eu or closes it, and its volume can be 10% too small."], "values": {"volume": 11.66, "a": 3.877}, "magnetic_order": "antiferromagnetic", "vCPU_hours": 0.21, "longest_run": "Our DFT code, PBEsol single point (20 atoms, 108 k-points, spin-polarised, light settings): 18 s on 4 vCPUs (Intel Xeon)"}, {"method": "PBEsol", "program": "VASP 6.6.1", "values": {"volume": 11.65, "a": 3.877}, "magnetic_order": "antiferromagnetic, undecided"}, {"method": "revPBE", "program": "our DFT code", "values": {"volume": 12.35, "a": 3.953}, "magnetic_order": "antiferromagnetic", "vCPU_hours": 0.21, "longest_run": "Our DFT code, revPBE single point with band energies (10 atoms, 9×9×9 k-mesh, bands at 72 k-points, spin-polarised): 20 s on 4 vCPUs (Intel Xeon)"}, {"method": "RPBE", "program": "our DFT code", "values": {"volume": 12.44, "a": 3.963}, "magnetic_order": "antiferromagnetic, undecided", "vCPU_hours": 0.2, "longest_run": "Our DFT code, RPBE single point with band energies (10 atoms, 9×9×9 k-mesh, bands at 72 k-points, spin-polarised): 15 s on 4 vCPUs (Intel Xeon)"}], "GGAs with dispersion forces": [{"method": "BEEF-vdW", "program": "VASP 6.6.1", "values": {"volume": 12.26, "a": 3.943}, "magnetic_order": "ferromagnetic, undecided"}, {"method": "optB86b-vdW", "program": "VASP 6.6.1", "values": {"volume": 11.85, "a": 3.899}, "magnetic_order": "antiferromagnetic, undecided"}, {"method": "optB88-vdW", "program": "VASP 6.6.1", "values": {"volume": 11.98, "a": 3.913}, "magnetic_order": "antiferromagnetic, undecided"}, {"method": "PBE+D3", "program": "our DFT code", "values": {"volume": 11.85, "a": 3.899}, "magnetic_order": "antiferromagnetic", "vCPU_hours": 0.23, "longest_run": "Our DFT code, PBE+D3 single point with band energies (10 atoms, 9×9×9 k-mesh, bands at 72 k-points, spin-polarised): 20 s on 4 vCPUs (Intel Xeon)"}, {"method": "rev-vdW-DF2", "program": "VASP 6.6.1", "values": {"volume": 11.88, "a": 3.901}, "magnetic_order": "antiferromagnetic, undecided"}, {"method": "revPBE+D3", "program": "our DFT code", "values": {"volume": 11.86, "a": 3.9}, "magnetic_order": "antiferromagnetic", "vCPU_hours": 0.18, "longest_run": "Our DFT code, revPBE+D3 single point with band energies (10 atoms, 9×9×9 k-mesh, bands at 72 k-points, spin-polarised): 17 s on 4 vCPUs (Intel Xeon)"}, {"method": "rVV10", "program": "VASP 6.6.1", "values": {"volume": 12.2, "a": 3.936}, "magnetic_order": "antiferromagnetic"}, {"method": "vdW-DF-cx", "program": "VASP 6.6.1", "values": {"volume": 11.74, "a": 3.886}, "magnetic_order": "antiferromagnetic, undecided"}, {"method": "vdW-DF2", "program": "VASP 6.6.1", "values": {"volume": 12.68, "a": 3.988}, "magnetic_order": "antiferromagnetic, undecided"}, {"method": "vdW-DF3-opt2", "program": "VASP 6.6.1", "values": {"volume": 11.83, "a": 3.896}, "magnetic_order": "antiferromagnetic, undecided"}], "meta-GGAs": [{"method": "LAK", "program": "VASP 6.6.1", "values": {"volume": 12.14, "a": 3.93}, "magnetic_order": "antiferromagnetic, undecided"}, {"method": "r²SCAN", "program": "our DFT code", "values": {"volume": 11.86, "a": 3.899}, "magnetic_order": "antiferromagnetic, undecided", "vCPU_hours": 0.36, "longest_run": "Our DFT code, r²SCAN single point (20 atoms, 108 k-points, spin-polarised, light settings): 23 s on 4 vCPUs (Intel Xeon)"}, {"method": "r²SCAN", "program": "VASP 6.6.1", "values": {"volume": 11.85, "a": 3.898}, "magnetic_order": "antiferromagnetic, undecided"}, {"method": "r²SCAN", "program": "ABINIT 10.8.3", "values": {"volume": 11.93, "a": 3.907}, "magnetic_order": "antiferromagnetic, undecided"}, {"method": "r²SCAN+D3", "program": "our DFT code", "values": {"volume": 11.75, "a": 3.887}, "magnetic_order": "antiferromagnetic", "vCPU_hours": 0.34, "longest_run": "Our DFT code, r²SCAN+D3 single point (20 atoms, 108 k-points, spin-polarised, light settings): 25 s on 4 vCPUs (Intel Xeon)"}, {"method": "r²SCAN+D4", "program": "our DFT code", "values": {"volume": 11.78, "a": 3.891}, "magnetic_order": "antiferromagnetic", "vCPU_hours": 0.34, "longest_run": "Our DFT code, r²SCAN+D4 single point (20 atoms, 108 k-points, spin-polarised, light settings): 15 s on 4 vCPUs (Intel Xeon)"}, {"method": "r²SCAN+rVV10", "program": "our DFT code", "values": {"volume": 11.76, "a": 3.888}, "magnetic_order": "antiferromagnetic", "vCPU_hours": 0.44, "longest_run": "Our DFT code, r²SCAN+rVV10 single point with band energies (10 atoms, 9×9×9 k-mesh, bands at 232 k-points, spin-polarised): 18 s on 16 vCPUs (Intel Xeon)"}], "hybrid functionals": [{"method": "B3LYP", "program": "our DFT code", "values": {"volume": 12.13, "a": 3.929}, "magnetic_order": "antiferromagnetic", "vCPU_hours": 2.2, "longest_run": "Our DFT code, B3LYP relaxation (10 atoms, 128 k-points, spin-polarised, 5 steps): 71 s on 16 vCPUs (AMD EPYC)"}, {"method": "HSE06", "program": "our DFT code", "values": {"volume": 11.82, "a": 3.895}, "magnetic_order": "antiferromagnetic, undecided", "vCPU_hours": 2.0, "longest_run": "Our DFT code, HSE06 single point (10 atoms, 128 k-points, spin-polarised): 48 s on 16 vCPUs (Intel Xeon)"}, {"method": "HSE06+D3", "program": "our DFT code", "values": {"volume": 11.5, "a": 3.86}, "magnetic_order": "antiferromagnetic, undecided", "vCPU_hours": 2.1, "longest_run": "Our DFT code, HSE06+D3 relaxation (10 atoms, 128 k-points, spin-polarised, 5 steps): 1.7 min on 16 vCPUs (AMD EPYC)"}, {"method": "HSEsol", "program": "our DFT code", "values": {"volume": 11.52, "a": 3.862}, "magnetic_order": "antiferromagnetic", "vCPU_hours": 3.2, "longest_run": "Our DFT code, HSEsol relaxation (10 atoms, 128 k-points, spin-polarised, 4 steps): 1.8 min on 16 vCPUs (AMD EPYC)"}, {"method": "PBE0", "program": "our DFT code", "values": {"volume": 11.81, "a": 3.895}, "magnetic_order": "antiferromagnetic, undecided", "vCPU_hours": 2.2, "longest_run": "Our DFT code, PBE0 relaxation (10 atoms, 128 k-points, spin-polarised, 4 steps): 87 s on 16 vCPUs (AMD EPYC)"}, {"method": "r²SCAN0", "program": "our DFT code", "values": {"volume": 11.69, "a": 3.881}, "magnetic_order": "antiferromagnetic, undecided", "vCPU_hours": 1.8, "longest_run": "Our DFT code, r²SCAN0 relaxation (10 atoms, 128 k-points, spin-polarised, 5 steps): 79 s on 16 vCPUs (AMD EPYC)"}, {"method": "r²SCANh", "program": "our DFT code", "values": {"volume": 11.78, "a": 3.891}, "magnetic_order": "antiferromagnetic, undecided", "vCPU_hours": 3.0, "longest_run": "Our DFT code, r²SCANh single point (10 atoms, 128 k-points, spin-polarised): 2.1 min on 16 vCPUs (AMD EPYC)"}]}, "without_a_value": [{"methods": ["SCAN in VASP"], "why": "Our set-up doesn't run it."}, {"methods": ["revTPSS in VASP"], "why": "Our set-up doesn't run it."}, {"methods": ["MS2 in VASP"], "why": "Our set-up doesn't run it."}, {"methods": ["r²SCAN-L in VASP"], "why": "Our set-up doesn't run it."}, {"methods": ["OFR2 in VASP"], "why": "Our set-up doesn't run it."}, {"methods": ["AFQMC on the volume, on r²SCAN in our DFT code"], "why": "Our set-up doesn't run it: AFQMC isn't set up for Eu, for want of an atomic dataset with which its Hartree–Fock and RPA parts are known to be sound."}]}